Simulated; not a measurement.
{"material": "amorphous SiO₂/largely crystalline HfO₂ with an oxide layer of 75% Te and 25% Dy", "family": "dipole layers between amorphous silica and largely crystalline hafnia", "design": {"dopant": "Te", "codopant": "Dy", "share": 25}, "added_cations_1e14_per_cm2": {"Dy": 1.81, "Te": 5.44}, "method": "Learned potentials made this structure. NEP89 quenched the two films, and PET-MAD relaxed them, and then, with every mass set to 25 u, melted the middle of the stack at 5000 K, held it at 3200 K for 4.5 ps, cooled it to 1400 K in 9 ps and then to 100 K, and relaxed it. r²SCAN in our DFT code at 500 eV (PAW, Γ point, dipole correction) then relaxed it for up to 12 steps, towards 0.12 eV/Å. Atoms tagged 0 stayed where the potentials put them, and those tagged 2 moved as one body. The undoped stacks' and crystalline oxides' values were calculated beforehand in our DFT code, with the same PAW files. A threshold shift is the vacuum step of a blank, which is the same stack with a layer of HfO₂, less this stack's. The learned potential is poor for open 4f shells, so it melted Y in place of Dy, and only the DFT relaxation tells the two apart. There Dy is trivalent, with its 4f electrons held in the core, so their levels are left out of the gap.", "check_against_measurements": "This method missed its check: for six elements, differences between mean shifts were 0.32 V off, where 0.25 was allowed and predicting no change gives 0.44. That supports a large change's direction, and not its size. The other quantities are unchecked. Measured with Dy alone, in other stacks: about −0.25 V from a 1 nm cap, of which an unknown share reached the interface (Van Elshocht et al., Journal of Vacuum Science and Technology B 27, 209, 2009). No measured shift was compared for Te.", "limits": "There is no silicon channel, gate metal or fixed charge, and the layer was put at the interface by hand. The potentials have no explicit long-range electrostatics. PET-MAD's energies favour large dipoles more than r²SCAN's do, so it probably exaggerates differences between layers. The slab's free faces can set its gap. The melt's height is fixed by an assumed volume for each oxide, which the added thickness mostly repeats.", "note": "This is one small glass. Its step scatters from glass to glass by 0.6 to 1.2 V, depending on the layer, so only the mean of many is a prediction. A state's shares are as our DFT code divides it among the atoms, and another division would give other shares.", "caution": "Some of these results are doubtful; see the notes after them.", "zero_of_the_shifts": "The blank only adds HfO₂ to HfO₂, which should shift nothing, yet its vacuum step lies 0.26 ± 0.05 V from that of the stack with no layer, for an unknown cause. So the zero of these shifts is unsure by about that much, and those from the blank were mostly more negative than the measured ones.", "threshold_shift_of_all_cells_V": {"mean": -0.775, "standard_error": 0.076, "cells": 127, "mean_from_the_stack_with_no_layer": -0.503}, "r2SCAN": {"vacuum_step_hafnia_less_silica_eV": -0.639, "slab_gap_eV": 2.685, "highest_filled_state_shares": {"Si": 0.0, "O": 0.76, "Hf": 0.05, "Te": 0.18, "Dy": 0.0}, "lowest_empty_state_shares": {"Si": 0.0, "O": 0.43, "Hf": 0.06, "Te": 0.51, "Dy": 0.0}, "threshold_shift_V": -0.961, "largest_force_left_eV_per_angstrom": 0.12, "dopants": {"Dy": {"effective_coordination_number": 5.87, "oxygen_bond_angstrom": 2.276, "share_of_its_oxygens_on_Si": 0.08, "share_of_its_oxygens_on_Hf": 0.83}, "Te": {"effective_coordination_number": 3.38, "oxygen_bond_angstrom": 1.94, "share_of_its_oxygens_on_Si": 0.14, "share_of_its_oxygens_on_Hf": 0.77}}, "Si_O_Si_bridges": 46, "oxygens_on_one_Si": 4, "O_O_bonds": 0}, "structure_from_the_learned_potentials": {"cell_angstrom": [10.5, 10.5, 30.0], "elements": "Si Si Si Si O Si O O O O O O O O Si O Si O O O O Si Si O Si O Si Si O Si O Si O O Si O O Si Si O Si O O O Si O Si O O O O O O O O Si O O O Si O O O O O O Si O O O Si O O O O Hf Hf Hf O O Hf O Hf O Hf O O Hf O O Hf Hf O O Hf Hf O O Hf Hf O O O O Hf O O Hf O Hf O O Hf O O O O O O O Hf O O O O Hf Hf O O O O O Hf Hf O O O O O O O O Hf Hf Te O Te O O Dy O O O Te Te O O Te O O O O O Dy O Te O", "tags": "10110101010010101001100110010000001010010001110011011111001011010101111012222222211112211112212111111122111221212121221211121121221112221212222211111111111111111111111", "positions_angstrom": [[5.262, 1.095, 11.224], [0.029, 0.477, 6.361], [2.95, 0.647, 12.957], [1.373, 1.097, 10.094], [0.359, 4.674, 5.722], [9.466, 2.625, 11.131], [9.82, 3.483, 7.744], [8.62, 8.982, 12.048], [0.684, 6.24, 7.932], [6.687, 0.421, 11.654], [0.181, 1.954, 5.71], [3.672, 9.9, 8.013], [0.143, 7.496, 10.051], [10.15, 7.222, 5.733], [4.554, 3.812, 9.697], [7.643, 7.976, 5.811], [10.355, 6.089, 9.277], [6.54, 6.491, 7.609], [8.519, 3.264, 5.441], [4.632, 10.431, 10.3], [0.784, 8.497, 12.256], [5.299, 6.483, 8.621], [2.772, 0.63, 7.412], [1.322, 4.61, 12.601], [8.188, 10.394, 11.331], [7.267, 3.893, 7.663], [9.726, 9.904, 8.882], [1.907, 4.975, 11.121], [4.418, 3.445, 8.113], [9.18, 8.419, 6.238], [9.658, 9.838, 5.562], [4.358, 3.107, 6.542], [4.987, 6.878, 5.53], [2.139, 1.494, 8.64], [10.257, 4.89, 13.1], [1.559, 10.446, 6.57], [2.63, 8.287, 15.559], [0.732, 6.16, 6.302], [6.57, 6.749, 6.021], [5.063, 7.956, 9.32], [3.713, 6.039, 6.193], [9.44, 8.628, 7.857], [3.912, 6.239, 7.797], [5.295, 2.542, 10.436], [4.02, 9.21, 9.448], [2.357, 6.533, 11.228], [8.556, 4.02, 8.618], [9.779, 0.637, 7.806], [9.076, 1.178, 11.777], [9.74, 6.414, 12.647], [2.232, 6.563, 5.8], [0.401, 2.341, 10.42], [5.385, 5.242, 9.699], [5.905, 4.966, 15.473], [8.436, 3.125, 9.962], [9.79, 8.061, 12.793], [7.074, 5.351, 5.37], [8.817, 5.601, 8.941], [0.106, 3.504, 17.608], [9.993, 3.36, 6.133], [0.603, 4.939, 10.142], [2.159, 0.842, 11.506], [3.708, 4.437, 5.845], [0.522, 10.2, 9.812], [3.584, 1.677, 6.453], [9.424, 3.745, 12.291], [7.146, 3.866, 6.039], [3.138, 4.081, 10.52], [2.628, 8.76, 10.153], [8.38, 10.079, 9.757], [1.503, 7.89, 10.917], [5.812, 2.971, 5.808], [2.445, 8.299, 18.525], [0.778, 6.666, 24.577], [7.781, 6.666, 24.57], [4.281, 0.047, 23.099], [6.03, 2.712, 24.2], [7.78, 0.049, 23.101], [6.03, 4.182, 22.807], [9.532, 6.711, 22.614], [9.529, 2.711, 24.206], [5.263, 9.654, 15.184], [7.914, 9.458, 19.061], [9.524, 8.488, 14.325], [2.799, 6.558, 16.856], [6.032, 6.71, 22.614], [9.531, 4.183, 22.816], [6.618, 6.384, 16.908], [5.938, 2.797, 18.763], [4.408, 5.535, 20.892], [9.82, 5.077, 16.641], [7.781, 5.297, 23.097], [7.776, 3.859, 24.627], [0.696, 5.509, 20.992], [0.781, 5.299, 23.102], [0.883, 4.33, 19.302], [4.402, 2.789, 20.708], [4.567, 8.06, 20.085], [0.78, 9.611, 19.173], [2.539, 1.735, 20.493], [3.758, 4.498, 17.114], [8.432, 2.943, 19.657], [2.527, 1.463, 22.617], [2.529, 9.435, 22.816], [9.588, 1.538, 20.582], [0.811, 0.284, 20.951], [8.02, 9.6, 16.571], [0.778, 0.049, 23.102], [6.032, 1.46, 22.617], [6.262, 6.802, 20.358], [2.526, 6.714, 22.619], [3.757, 0.328, 16.819], [4.28, 5.298, 23.098], [6.681, 7.945, 18.375], [4.282, 6.664, 24.572], [2.619, 3.226, 19.09], [9.529, 9.434, 22.811], [4.281, 3.857, 24.625], [4.175, 0.29, 20.901], [6.031, 9.432, 22.81], [5.816, 1.319, 20.476], [7.746, 0.458, 20.93], [7.847, 5.651, 20.957], [0.78, 1.417, 24.577], [9.676, 8.375, 18.616], [9.598, 6.831, 20.42], [2.53, 2.711, 24.202], [9.542, 0.345, 18.99], [7.779, 9.108, 24.627], [0.777, 9.109, 24.628], [0.76, 8.146, 20.585], [4.683, 7.291, 16.859], [4.374, 4.267, 19.276], [2.529, 7.962, 24.204], [4.281, 9.106, 24.626], [0.78, 3.86, 24.63], [0.815, 6.462, 16.584], [7.78, 1.417, 24.576], [2.602, 5.736, 18.874], [4.279, 1.415, 24.571], [2.53, 4.184, 22.813], [9.53, 1.462, 22.62], [6.031, 7.96, 24.2], [9.529, 7.961, 24.2], [2.742, 7.202, 20.318], [2.298, 1.138, 14.337], [7.252, 9.272, 14.867], [7.829, 4.397, 17.22], [10.056, 4.705, 14.681], [10.087, 8.307, 16.377], [2.117, 0.688, 18.801], [7.891, 8.182, 20.595], [6.189, 0.089, 18.879], [4.069, 8.33, 14.356], [7.679, 2.693, 17.955], [3.149, 5.679, 14.949], [0.667, 2.802, 20.609], [2.071, 1.019, 16.678], [9.912, 5.672, 18.811], [6.731, 7.496, 15.015], [3.306, 9.519, 13.071], [8.577, 6.683, 16.6], [0.877, 10.035, 16.929], [4.625, 9.175, 18.079], [4.411, 1.333, 12.595], [4.235, 4.191, 15.296], [5.89, 5.567, 18.738]]}, "structure_after_r2SCAN": {"cell_angstrom": [10.5, 10.5, 30.0], "elements": "Si Si Si Si O Si O O O O O O O O Si O Si O O O O Si Si O Si O Si Si O Si O Si O O Si O O Si Si O Si O O O Si O Si O O O O O O O O Si O O O Si O O O O O O Si O O O Si O O O O Hf Hf Hf O O Hf O Hf O Hf O O Hf O O Hf Hf O O Hf Hf O O Hf Hf O O O O Hf O O Hf O Hf O O Hf O O O O O O O Hf O O O O Hf Hf O O O O O Hf Hf O O O O O O O O Hf Hf Te O Te O O Dy O O O Te Te O O Te O O O O O Dy O Te O", "tags": "10110101010010101001100110010000001010010001110011011111001011010101111012222222211112211112212111111122111221212121221211121121221112221212222211111111111111111111111", "positions_angstrom": [[5.336, 1.124, 11.172], [0.029, 0.477, 6.361], [3.075, 0.607, 12.853], [1.388, 1.079, 10.082], [0.359, 4.674, 5.722], [9.493, 2.628, 11.095], [9.82, 3.483, 7.744], [8.708, 8.981, 11.971], [0.684, 6.24, 7.932], [6.728, 0.418, 11.655], [0.181, 1.954, 5.71], [3.672, 9.9, 8.013], [0.173, 7.487, 10.036], [10.15, 7.222, 5.733], [4.608, 3.809, 9.677], [7.643, 7.976, 5.811], [10.361, 6.078, 9.271], [6.54, 6.491, 7.609], [8.519, 3.264, 5.441], [4.707, 10.461, 10.249], [0.918, 8.506, 12.181], [5.299, 6.483, 8.621], [2.772, 0.63, 7.412], [1.4, 4.606, 12.507], [8.227, 10.408, 11.311], [7.267, 3.893, 7.663], [9.726, 9.904, 8.882], [1.965, 4.955, 11.03], [4.418, 3.445, 8.113], [9.18, 8.419, 6.238], [9.658, 9.838, 5.562], [4.358, 3.107, 6.542], [4.987, 6.878, 5.53], [2.139, 1.494, 8.64], [10.348, 4.906, 12.991], [1.559, 10.446, 6.57], [2.999, 8.346, 15.307], [0.732, 6.16, 6.302], [6.57, 6.749, 6.021], [5.101, 7.964, 9.31], [3.713, 6.039, 6.193], [9.44, 8.628, 7.857], [3.912, 6.239, 7.797], [5.409, 2.563, 10.381], [4.074, 9.228, 9.43], [2.432, 6.508, 11.082], [8.556, 4.02, 8.618], [9.779, 0.637, 7.806], [9.109, 1.19, 11.768], [9.841, 6.447, 12.592], [2.232, 6.563, 5.8], [0.428, 2.328, 10.409], [5.413, 5.249, 9.696], [6.323, 5.133, 15.092], [8.439, 3.094, 9.937], [9.919, 8.086, 12.689], [7.074, 5.351, 5.37], [8.817, 5.601, 8.941], [0.472, 3.554, 17.397], [9.993, 3.36, 6.133], [0.631, 4.916, 10.091], [2.212, 0.8, 11.454], [3.708, 4.437, 5.845], [0.521, 10.19, 9.808], [3.584, 1.677, 6.453], [9.458, 3.797, 12.195], [7.146, 3.866, 6.039], [3.188, 4.034, 10.48], [2.678, 8.785, 10.11], [8.374, 10.111, 9.733], [1.58, 7.87, 10.838], [5.812, 2.971, 5.808], [2.856, 8.357, 18.174], [1.232, 6.776, 24.236], [8.236, 6.776, 24.229], [4.735, 0.157, 22.759], [6.484, 2.822, 23.859], [8.235, 0.159, 22.76], [6.484, 4.292, 22.466], [9.987, 6.821, 22.274], [9.984, 2.821, 23.866], [5.659, 9.738, 14.998], [8.331, 9.56, 18.715], [9.745, 8.641, 14.191], [3.202, 6.602, 16.548], [6.486, 6.82, 22.274], [9.985, 4.293, 22.475], [7.025, 6.491, 16.59], [6.268, 2.853, 18.318], [4.896, 5.626, 20.551], [10.169, 5.132, 16.474], [8.235, 5.407, 22.756], [8.231, 3.969, 24.286], [1.145, 5.627, 20.663], [1.235, 5.409, 22.762], [1.344, 4.425, 19.012], [4.86, 2.898, 20.372], [4.986, 8.173, 19.712], [1.218, 9.746, 18.873], [2.995, 1.824, 20.166], [4.21, 4.579, 16.75], [8.684, 2.941, 19.315], [2.981, 1.573, 22.277], [2.984, 9.545, 22.475], [9.998, 1.654, 20.242], [1.23, 0.404, 20.625], [8.482, 9.716, 16.4], [1.233, 0.159, 22.762], [6.486, 1.57, 22.276], [6.693, 6.889, 20.02], [2.981, 6.824, 22.278], [4.104, 0.458, 16.427], [4.735, 5.408, 22.758], [7.061, 8.062, 18.035], [4.736, 6.774, 24.232], [3.056, 3.305, 18.763], [9.984, 9.544, 22.47], [4.735, 3.967, 24.285], [4.647, 0.4, 20.57], [6.485, 9.542, 22.47], [6.268, 1.433, 20.137], [8.189, 0.53, 20.595], [8.29, 5.748, 20.597], [1.234, 1.527, 24.237], [10.116, 8.46, 18.344], [10.031, 6.958, 20.107], [2.984, 2.821, 23.862], [9.98, 0.452, 18.662], [8.233, 9.218, 24.287], [1.231, 9.219, 24.287], [1.239, 8.265, 20.268], [5.074, 7.405, 16.485], [4.809, 4.358, 18.936], [2.983, 8.072, 23.863], [4.735, 9.216, 24.286], [1.235, 3.97, 24.289], [1.227, 6.474, 16.25], [8.235, 1.527, 24.236], [3.06, 5.808, 18.538], [4.734, 1.525, 24.231], [2.985, 4.294, 22.473], [9.984, 1.572, 22.28], [6.485, 8.07, 23.859], [9.984, 8.071, 23.86], [3.182, 7.329, 19.971], [2.376, 1.067, 14.224], [7.7, 9.45, 14.704], [8.182, 4.437, 16.889], [10.216, 4.654, 14.546], [10.565, 8.348, 16.166], [2.655, 0.702, 18.528], [8.302, 8.276, 20.252], [6.614, 0.209, 18.526], [4.499, 8.396, 14.189], [8.011, 2.72, 17.58], [3.571, 5.76, 14.599], [1.089, 2.898, 20.278], [2.422, 1.149, 16.354], [10.351, 5.776, 18.524], [7.188, 7.678, 14.747], [3.596, 9.544, 12.937], [8.986, 6.79, 16.372], [1.261, 10.161, 16.651], [5.014, 9.324, 17.714], [4.456, 1.434, 12.502], [4.689, 4.303, 14.938], [6.315, 5.663, 18.385]]}, "notes_on_the_results": {"known_limit": "Where our DFT code holds a lanthanide's 4f shell in the core, it uses pslibrary's PAW files with an added f projector. That projector was set by agreement with VASP, so a repeat in VASP isn't wholly independent. "}, "run_times": ["melt and quench of 2 cells with the learned potential PET-MAD, 64 runs (167 atoms): 2,079 to 9,464 s each on 4 vCPUs (AMD EPYC, Intel Xeon).", "r²SCAN relaxation in our DFT code, 127 runs (167 atoms): 166 to 764 s each on 16 vCPUs (AMD EPYC, Intel Xeon).", "HSE06 single point in our DFT code, 4 runs (167 atoms): 463 to 773 s each on 16 vCPUs (AMD EPYC)."]}